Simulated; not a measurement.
{"formula": "C12H6Br2Cu2FeN8", "space_group": "C2/c", "property": "effective masses", "method": {"name": "r²SCAN+rVV10 without spin–orbit coupling or phonons, as the bare bands' conductivity masses, averaged over each edge's carriers at 300 K", "program": "The DFT code and BoltzTraP2 26.3.1"}, "notes": ["A carrier's mass is the harmonic mean over directions.", "The distance to the next band is the least at one k-point, among the states within 0.1 eV of the edge.", "Coordinates of k are in the reciprocal axes of the conventional cell.", "The remaining notes are on the crystal's structure and ground state.", "r²SCAN+rVV10 puts Cu's and Ag's filled d levels too high, so such a compound's gap is typically 0.6 to 1.1 eV too narrow, and can close."], "caution": "Some of these results are doubtful; see the notes after them.", "values": {"electron_mass_mₑ": 4.0, "electron_masses_by_direction_mₑ": {"along b": 2.5, "at 18° from [10−1]": 3.7, "at 19° from [101]": 13}, "electron_density_of_states_mass_mₑ": 3.7, "effective_density_of_conduction_states_at_300_K_per_cm3": 1.8e+20, "conduction_bottom_at": "zone-boundary point k = (1, 0, 0)", "distance_to_the_next_conduction_band_eV": 0.0, "hole_mass_mₑ": 3.7, "hole_masses_by_direction_mₑ": {"at 14° from c": 1.6, "at 14° from the normal to the bc plane": 7.3, "along b": 15}, "hole_density_of_states_mass_mₑ": 4.9, "effective_density_of_valence_states_at_300_K_per_cm3": 2.7e+20, "valence_top_at": "Γ", "distance_to_the_next_valence_band_eV": 0.04}, "structure": {"cell": {"a": 13.172, "b": 9.22, "c": 12.991, "beta": 92.11}, "sites": [["Cu", "8f", 0.0665, 0.1192, 0.6882], ["Fe", "4c", 0.25, 0.25, 0], ["C", "8f", 0.0804, 0.1621, 0.8453], ["C", "8f", 0.1218, 0.3389, 0.5273], ["C", "8f", 0.1393, 0.0403, 0.1397], ["C", "8f", 0.1455, 0.4225, 0.6903], ["C", "8f", 0.1521, 0.4717, 0.489], ["C", "8f", 0.1765, 0.4451, 0.1539], ["N", "8f", 0.119, 0.3116, 0.6277], ["N", "8f", 0.1419, 0.2079, 0.9041], ["N", "8f", 0.1845, 0.1291, 0.0967], ["N", "8f", 0.1821, 0.4209, 0.0521], ["H", "8f", 0.1439, 0.4003, 0.7719], ["H", "8f", 0.1561, 0.4898, 0.4073], ["H", "8f", 0.1994, 0.3578, 0.2052], ["Br", "8f", 0.087, 0.1917, 0.4321]], "relaxed_in": "r²SCAN+rVV10", "starting_structure": "a measured one from the Crystallography Open Database"}, "ground_state": {"method": "r²SCAN+rVV10", "program": "dft", "energy_above_hull_meV_per_atom": 336, "magnetic_order": "none"}, "notes_on_the_results": {"notes": ["The gap of these bands, 1.13 eV, is well under HSE06's with spin–orbit coupling, 2.32, but HSE06 can overstate the gaps of such compounds, so either may be the nearer.", "The remaining notes are on the crystal's structure and ground state.", "Its volume ends 6% smaller than in the measured structure from which it began."], "on_the_method": {"known_error": "We have no test on bands as narrow as its electrons' and holes', whose masses depend strongly on the functional, and whose real carriers often hop as small polarons."}}, "run_times": {"this_property": ["r²SCAN+rVV10 single point with band energies, 6 runs (62 atoms, 16 k-points): from 23 s (bands at 24 k-points) to 2.8 min (bands at 320 k-points) on 16 vCPUs (AMD EPYC), summing to 9.5 min.", "BoltzTraP2, band interpolation and Boltzmann transport (62 atoms, 12 bands, 487 irreducible k-points): 14 s on 4 vCPUs (AMD EPYC).", "Together these used 2.5 vCPU-hours."]}}